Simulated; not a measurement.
{"formula": "CaAg4ZnIn2", "space_group": "R-3m", "property": "electric field gradients and quadrupole couplings", "method": {"name": "r²SCAN", "program": "dft", "known_error": "In our tests on 74 crystals, 83 quadrupole couplings of various elements lay typically 10% from the measured ones, and within 25% four times in five, though small ones can be far off."}, "notes": ["The gradients are for atoms at rest. Vzz is the tensor's principal value of largest size. A coupling is the size of eQVzz/h, for the isotope's tabulated quadrupole moment Q (Stone, IAEA, INDC(NDS)-0833, 2021). A site's number counts its element's sites in the structure's order.", "Spin–orbit coupling is left out, which can move the gradients at and beside In. In our tests it moved some heavy elements' by next to nothing, and Bi's in Bi₂Se₃ by over half."], "caution": "Some of these results are doubtful; see the notes after them.", "values": {"sites": {"Ca": {"Vzz_1e21_V_per_m2": -0.26, "asymmetry": 0.0, "isotope": "43Ca", "quadrupole_coupling_size_MHz": 0.259, "highest_NQR_line_MHz": 0.056}, "Ag1": {"Vzz_1e21_V_per_m2": 1.08, "asymmetry": 0.0}, "Ag2": {"Vzz_1e21_V_per_m2": 5.2, "asymmetry": 0.0}, "Zn": {"Vzz_1e21_V_per_m2": 0.26, "asymmetry": 0.0, "isotope": "67Zn", "quadrupole_coupling_size_MHz": 0.766, "highest_NQR_line_MHz": 0.23}, "In": {"Vzz_1e21_V_per_m2": 7.56, "asymmetry": 0.0, "Vzz_axis": "along c (towards a neighbouring Ag)", "isotope": "115In", "quadrupole_coupling_size_MHz": 141, "highest_NQR_line_MHz": 23.5}}}, "structure": {"cell": {"a": 4.695, "c": 25.726}, "sites": [["Ca", "3a", 0, 0, 0], ["Ag", "6c", 0, 0, 0.1355], ["Ag", "6c", 0, 0, 0.3983], ["Zn", "3b", 0, 0, 0.5], ["In", "6c", 0, 0, 0.2505]], "relaxed_in": "r²SCAN", "starting_structure": "a calculated one from the Alexandria database"}, "ground_state": {"method": "r²SCAN", "program": "dft", "energy_above_hull_meV_per_atom": 94, "magnetic_order": "none"}, "notes_on_the_results": {"notes": ["By Löwdin's projections, In's p orbital along the axis of Vzz holds 0.93 electrons, and the two across it 0.96 each on average. These counts move charge from anions to cations, so they compare only between sites with like neighbours, and to about 0.03 electron. In our tests an imbalance of under 0.2 electron followed the gradient poorly.", "At Ca, Ag1, Ag2 and Zn, a coarser mesh of k-points may change the gradient by up to a quarter, or by 0.04 × 10²¹ V/m² where it is small."]}, "run_times": {"this_property": ["r²SCAN single point with electric field gradients, 2 runs (8 atoms): 10 s (1,323 k-points) and 25 s (2,916 k-points) on 16 vCPUs (AMD EPYC).", "r²SCAN single point (8 atoms, 578 k-points): 20 s on 4 vCPUs (Intel Xeon).", "Together these used 11 vCPU-minutes."]}}